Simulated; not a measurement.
{"formula": "TiMo2Ge6", "space_group": "C222", "property": "optical response and colour of a metal", "method": {"name": "r²SCAN", "program": "dft", "known_error": "In our tests on 21 metals, its reflectance near 633 nm missed the measured one by 4 percentage points in the median, but by 19 to 28 in copper, TiN and AuAl₂, and in an earlier test by 38 in VN."}, "notes": ["The spectrum is that of independent particles, without local fields or spin–orbit coupling. The free electrons' damping isn't calculated, but taken as 0.1 eV. The transitions between bands are smeared by 0.1 eV, and their lifetimes, which would smooth peaks and dips, are left out.", "A reflectance is a flat surface's at normal incidence, and the colour is that of its mirror reflection in daylight. They and ε are means over polarisations. The film is free-standing and has that mean ε, and the sunlight is AM1.5G. The sphere is far smaller than the wavelength, and a value for a range is a mean over photon energy.", "The lowest plasmon is taken as the first energy at which ε₁ rises through zero with an ε₂ under 2, or under 5 if that zero is sharp. The strongest peak of energy loss can lie far higher. Over 8 eV ε₁ often grazes zero, so the plasmon can be many eV wide, and another zero could have counted. Its energy hasn't been tested against measurement."], "structure": {"cell": {"a": 4.897, "b": 8.425, "c": 6.66}, "sites": [["Ti", "2a", 0, 0, 0], ["Mo", "4k", 0.25, 0.25, 0.6699], ["Ge", "4g", 0, 0.3394, 0], ["Ge", "8l", 0.2512, 0.0846, 0.3331]], "relaxed_in": "r²SCAN", "starting_structure": "a calculated one, made by putting other elements into a structure from the Materials Project or the Crystallography Open Database and relaxing it with the learned potential PET-OMat"}, "values": {"unscreened_plasma_energy_of_free_electrons_eV": 2.02, "polarisation_of_plasmon_and_onset": "none, as they are those of the mean ε", "lowest_plasmon_eV": 19.66, "interband_onset_eV": null, "reflectance_percent": {"450 nm": 52, "550 nm": 56, "633 nm": 56, "650 nm": 56}, "permittivity_at_633_nm": {"ε1": 14, "ε2": 30}, "interband_ε2": {"0.5 eV": 48, "0.75 eV": 35, "1 eV": 19, "1.25 eV": 24, "1.5 eV": 30, "2 eV": 30, "3 eV": 23, "5 eV": 20}, "colour_CIELAB": {"L*": 79, "a*": -1, "b*": 3, "C*": 3}, "sunlight_absorbed_by_an_opaque_piece_percent": 45, "daylight_through_a_10_nm_film_percent": 14, "width_of_hyperbolic_range_eV": 0.0, "absorption_of_a_small_sphere_in_water_um2_per_um3": {"400 to 700 nm": 8.1, "700 to 1350 nm": 2.5}, "mean_interband_ε2_from_800_to_2500_nm": 29}, "ground_state": {"method": "r²SCAN", "program": "dft", "energy_above_hull_meV_per_atom": 68, "magnetic_order": "none"}, "notes_on_the_results": {"notes": ["The mean ε₁ first rises through zero at 0.22 eV, but with an ε₂ of 60 that is too damped to count as a plasmon. The lowest zero that is sharp, or has little loss, is the plasmon at 19.66 eV.", "Up to 8 eV, the mean ε₂ of the transitions between bands has local peaks of 48 at 0.5 eV and 34 at 1.7 eV. It is already over 1 at 0.3 eV, the lowest energy that is looked at, so no onset is given. A clear window, in which it stays under 1 just above the plasmon, is looked for only where the plasmon lies under 5 eV.", "At 633 nm, depending on the polarisation, it reflects 58% along a, 57% along b and 53% along c, a contrast of 5 points.", "The absorption of a small sphere of it in water has no strong, clear peak between 0.5 and 5 eV, but rises to 26 μm² per μm³ by 5 eV. The sphere's plasmon needs ε₁ near −3.5 and a small ε₂.", "From 4.11 eV to 5.02 eV, ε₁ is negative for one polarisation and positive for another. But to count as hyperbolic it has to be larger in size than ε₂ in both, and no such range is 0.05 eV wide. Within that stretch it comes nearest at 4.38 eV, where ε is 2.4 + 18i along a, 1.9 + 19i along b and −3.5 + 27i along c."]}, "run_times": {"this_property": ["r²SCAN single point with independent-particle optics (9 atoms, 480 k-points, 240-point k-mesh for the optics, 121 bands, k·p interpolation between the k-points): 98 s on 4 vCPUs (AMD EPYC)."]}}